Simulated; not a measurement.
{"formula": "LaY2Co", "space_group": "Cmcm", "property": "a calculation that gave no result", "of": {"calculation": "the spins' linear response", "settings": {"transition": "Néel", "functional": "r2SCAN"}}, "method": {"name": "the spins' linear response, for the crystal as relaxed in r²SCAN", "program": "dft"}, "notes": ["The remaining notes are on the crystal's structure and ground state.", "r²SCAN puts the magnetic metals Cr, Fe and Co too low in energy beside many of their compounds, so one that has been made can seem unstable, most of all where that element is among its competing phases."], "caution": "The crystal's structure or ground state is in some doubt; see the notes after the results.", "structure": {"cell": {"a": 3.656, "b": 12.396, "c": 9.805}, "sites": [["La", "4c", 0, 0.0934, 0.25], ["Y", "8f", 0, 0.3558, 0.078], ["Co", "4c", 0, 0.7446, 0.25]], "relaxed_in": "r²SCAN", "starting_structure": "a calculated one from the Alexandria database"}, "ground_state": {"method": "r²SCAN", "program": "dft", "energy_above_hull_meV_per_atom": 61, "magnetic_order": "antiferromagnetic", "kind_of_order_is_decided_in_this_method": false}, "notes_on_the_results": {"notes": ["The calculation in r²SCAN gave no ordering temperature. The response couldn't be completed, as happens where a moment dies on the finer mesh or the state is unstable, so there are no values.", "The remaining notes are on the crystal's structure and ground state.", "Another structure of this formula, one from Alexandria in space group Pnma, lies 49 meV per atom below the crystal.", "The magnetic order is undecided, since the lowest states are too close to rank with confidence. DFT often gives a metal weak moments that the real one lacks, so this one's may not be real."]}, "run_times": {"this_calculation": ["r²SCAN single point (16 atoms, 40 k-points, spin-polarised, light settings): 39 s on 4 vCPUs (Intel Xeon).", "r²SCAN single point with exchange couplings, stopped by an error (16 atoms, 270 k-points, spin-polarised): 47 min on 16 vCPUs (Intel Xeon).", "Together these used 13 vCPU-hours."]}}